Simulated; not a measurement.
{"formula": "NaY(BH4)4", "space_group": "Cmcm", "property": "electric field gradients and quadrupole couplings", "method": {"name": "r²SCAN", "program": "dft", "known_error": "In our tests on 74 crystals, 83 quadrupole couplings of various elements lay typically 10% from the measured ones, and within 25% four times in five, though small ones can be far off."}, "notes": ["The gradients are for atoms at rest. Vzz is the tensor's principal value of largest size. A coupling is the size of eQVzz/h, for the isotope's tabulated quadrupole moment Q (Stone, IAEA, INDC(NDS)-0833, 2021). A site's number counts its element's sites in the structure's order.", "Our tests had no ²H.", "The remaining notes are on the crystal's structure and ground state.", "The gap in r²SCAN is typically 20 to 30% too narrow, by our tests."], "caution": "Some of these results are doubtful; see the notes after them.", "values": {"sites": {"Na": {"Vzz_1e21_V_per_m2": -0.94, "asymmetry": 0.44, "isotope": "23Na", "quadrupole_coupling_size_MHz": 2.35, "highest_NQR_line_MHz": 1.21}, "Y": {"Vzz_1e21_V_per_m2": 0.85, "asymmetry": 0.99}, "B1": {"Vzz_1e21_V_per_m2": -0.69, "asymmetry": 0.12, "Vzz_axis": "towards a neighbouring H", "isotope": "11B", "quadrupole_coupling_size_MHz": 0.675, "highest_NQR_line_MHz": 0.339}, "B2": {"Vzz_1e21_V_per_m2": -0.48, "asymmetry": 0.09, "Vzz_axis": "towards a neighbouring H", "isotope": "11B", "quadrupole_coupling_size_MHz": 0.471, "highest_NQR_line_MHz": 0.236}, "H1": {"Vzz_1e21_V_per_m2": 1.98, "asymmetry": 0.07, "isotope": "2H", "quadrupole_coupling_size_MHz": 0.137, "highest_NQR_line_MHz": 0.105}, "H2": {"Vzz_1e21_V_per_m2": 1.66, "asymmetry": 0.19, "isotope": "2H", "quadrupole_coupling_size_MHz": 0.115, "highest_NQR_line_MHz": 0.092}, "H3": {"Vzz_1e21_V_per_m2": 1.96, "asymmetry": 0.08, "isotope": "2H", "quadrupole_coupling_size_MHz": 0.135, "highest_NQR_line_MHz": 0.104}, "H4": {"Vzz_1e21_V_per_m2": 1.63, "asymmetry": 0.23, "isotope": "2H", "quadrupole_coupling_size_MHz": 0.113, "highest_NQR_line_MHz": 0.091}, "H5": {"Vzz_1e21_V_per_m2": 1.6, "asymmetry": 0.22, "isotope": "2H", "quadrupole_coupling_size_MHz": 0.111, "highest_NQR_line_MHz": 0.089}, "H6": {"Vzz_1e21_V_per_m2": 1.65, "asymmetry": 0.2, "isotope": "2H", "quadrupole_coupling_size_MHz": 0.114, "highest_NQR_line_MHz": 0.091}}}, "structure": {"cell": {"a": 8.393, "b": 12.166, "c": 9.037}, "sites": [["Na", "4a", 0, 0, 0], ["Y", "4c", 0, 0.3496, 0.25], ["B", "8f", 0, 0.2316, 0.0286], ["B", "8g", 0.2424, 0.466, 0.25], ["H", "8f", 0, 0.1766, 0.5813], ["H", "8f", 0, 0.3296, 0.5046], ["H", "8g", 0.1374, 0.0197, 0.25], ["H", "8g", 0.2284, 0.867, 0.25], ["H", "16h", 0.1184, 0.2151, 0.1066], ["H", "16h", 0.1601, 0.4858, 0.1405]], "relaxed_in": "r²SCAN", "starting_structure": "a calculated one from the Materials Project"}, "ground_state": {"method": "r²SCAN", "program": "dft", "energy_above_hull_meV_per_atom": 15, "magnetic_order": "none"}, "notes_on_the_results": {"notes": ["By Löwdin's projections, B1's p orbital along the axis of Vzz holds 1.03 electrons, and the two across it 0.87 each on average; B2's p orbital along the axis of Vzz holds 1.02 electrons, and the two across it 0.89 each on average. These counts move charge from anions to cations, so they compare only between sites with like neighbours, and to about 0.03 electron. In our tests an imbalance of under 0.2 electron followed the gradient poorly.", "Where the asymmetry is near 1, Vzz's sign and axis say little."]}, "run_times": {"this_property": ["r²SCAN single point with electric field gradients (44 atoms, 96 k-points): 9 s on 16 vCPUs (AMD EPYC).", "r²SCAN single point (44 atoms, 96 k-points): 11 s on 16 vCPUs (AMD EPYC).", "Together these used 5.3 vCPU-minutes."]}}